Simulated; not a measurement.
{"formula": "In3Ga", "space_group": "Imm2", "property": "optical response and colour of a metal", "method": {"name": "r²SCAN", "program": "dft", "known_error": "In our tests on 21 metals, its reflectance near 633 nm missed the measured one by 4 percentage points in the median, but by 19 to 28 in copper, TiN and AuAl₂, and in an earlier test by 38 in VN."}, "notes": ["The spectrum is that of independent particles, without local fields or spin–orbit coupling. The free electrons' damping isn't calculated, but taken as 0.1 eV. The transitions between bands are smeared by 0.1 eV, and their lifetimes, which would smooth peaks and dips, are left out.", "A reflectance is a flat surface's at normal incidence, and the colour is that of its mirror reflection in daylight. They and ε are means over polarisations. The film is free-standing and has that mean ε, and the sunlight is AM1.5G. The sphere is far smaller than the wavelength, and a value for a range is a mean over photon energy.", "The lowest plasmon is taken as the first energy at which ε₁ rises through zero with an ε₂ under 2, or under 5 if that zero is sharp. The strongest peak of energy loss can lie far higher. Over 8 eV ε₁ often grazes zero, so the plasmon can be many eV wide, and another zero could have counted. Its energy hasn't been tested against measurement."], "caution": "The crystal's structure or ground state is in some doubt; see the notes after the results.", "structure": {"cell": {"a": 3.385, "b": 10.252, "c": 5.684}, "sites": [["In", "2a", 0, 0, 0], ["In", "4d", 0, 0.2222, 0.3934], ["Ga", "2b", 0, 0.5, 0.0676]], "relaxed_in": "r²SCAN", "starting_structure": "a calculated one from the Alexandria database"}, "values": {"unscreened_plasma_energy_of_free_electrons_eV": 9.32, "least_unscreened_plasma_energy_over_polarisations_eV": 8.75, "polarisation_of_plasmon_and_onset": "along b", "lowest_plasmon_eV": 11.47, "interband_onset_eV": null, "reflectance_percent": {"450 nm": 91, "550 nm": 91, "633 nm": 92, "650 nm": 92}, "permittivity_at_633_nm": {"ε1": -44, "ε2": 14}, "interband_ε2": {"0.5 eV": 160, "0.75 eV": 144, "1 eV": 80, "1.25 eV": 51, "1.5 eV": 31, "2 eV": 12, "3 eV": 3.9, "5 eV": 0.95}, "plasmonic_quality_−ε1/ε2_at_633_nm": 3.1, "colour_CIELAB": {"L*": 97, "a*": 0, "b*": 0, "C*": 0}, "sunlight_absorbed_by_an_opaque_piece_percent": 9, "daylight_through_a_10_nm_film_percent": 14, "width_of_hyperbolic_range_eV": 0.0, "absorption_of_a_small_sphere_in_water_um2_per_um3": {"400 to 700 nm": 3.1, "700 to 1350 nm": 0.76}, "mean_interband_ε2_from_800_to_2500_nm": 90}, "ground_state": {"method": "r²SCAN", "program": "dft", "energy_above_hull_meV_per_atom": 86, "magnetic_order": "none"}, "notes_on_the_results": {"notes": ["The free electrons' plasma energy is 9.32 eV (9.1 along a, 10.0 along b and 8.8 along c). The plasmon is given for light polarised along b, where the crystal conducts best. With the transitions between bands, the lowest plasmon lies at 11.47 eV, where that polarisation's ε₁ rises through zero and ε₂, with the free electrons' part, is 0.08.", "Up to 8 eV, the mean ε₂ of the transitions between bands has a local peak of 160 at 0.6 eV. For light polarised along b, the ε₂ of the transitions between bands is already over 1 at 0.3 eV, the lowest energy that is looked at, so no onset is given. But it falls under 1 higher up. Counting only energies below 5 eV, it stays there longest from 4.56 eV, and that stretch lasts up to 20 eV, as far as is looked. A clear window, in which it stays under 1 just above the plasmon, is looked for only where the plasmon lies under 5 eV.", "At 633 nm, depending on the polarisation, it reflects 91% along a, 94% along b and 90% along c, a contrast of 4 points.", "The absorption of a small sphere of it in water has no strong, clear peak between 0.5 and 5 eV, but rises to 66 μm² per μm³ by 5 eV. The sphere's plasmon needs ε₁ near −3.5 and a small ε₂.", "The remaining notes are on the crystal's structure and ground state.", "Started from a learned potential's guess instead, DFT relaxes the crystal into another form, with space group Immm and 25.15 Å³ per atom, which is 11 meV per atom lower.", "Another structure of this formula, one built by analogy with a form of TlIn₃, in space group P4/mmm, lies 11 meV per atom below the crystal."]}, "run_times": {"this_property": ["r²SCAN single point with independent-particle optics (4 atoms, 648 k-points, 324-point k-mesh for the optics, 57 bands, k·p interpolation between the k-points): 86 s on 4 vCPUs (Intel Xeon)."]}}